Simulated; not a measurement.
{"formula": "C4H16Cl6N2Sn", "space_group": "Pnnm", "property": "spin–orbit splittings at the band edges", "method": {"name": "r²SCAN with spin–orbit coupling", "program": "dft", "known_error": "In our tests on 11 semiconductors with no atom heavier than tellurium, r²SCAN's split-off energies were typically 5% under the measured ones (in Carrier and Wei, arXiv:cond-mat/0403409), while its gaps are usually too narrow, and its spin splittings have had only one test against measurement (Sakano et al., arXiv:1205.3005)."}, "notes": ["The bands, and so the gap, were made self-consistent with spin–orbit coupling, with no atom moved.", "The crystal has an inversion, which with time reversal keeps every level twofold, so no band's spins are split.", "The remaining notes are on the crystal's structure and ground state.", "In a crystal of molecules, the gap in r²SCAN+rVV10 was typically 35 to 45% narrower than by G₀W₀ in our tests."], "structure": {"cell": {"a": 7.215, "b": 14.183, "c": 7.103}, "sites": [["N", "4g", 0.3192, 0.3658, 0], ["H", "4g", 0.0551, 0.4281, 0], ["H", "4g", 0.4374, 0.7148, 0], ["H", "8h", 0.0726, 0.3195, 0.1255], ["H", "8h", 0.1396, 0.9045, 0.3852], ["H", "8h", 0.1285, 0.7345, 0.3751], ["Sn", "2a", 0, 0, 0], ["C", "4g", 0.1144, 0.3578, 0], ["C", "4g", 0.4141, 0.2731, 0], ["Cl", "4g", 0.1791, 0.8534, 0], ["Cl", "8h", 0.2013, 0.0637, 0.2467]], "relaxed_in": "r²SCAN+rVV10", "starting_structure": "a calculated one from the Materials Project"}, "values": {"r²SCAN_gap_without_the_coupling_eV": 3.41, "r²SCAN_gap_with_the_coupling_eV": 3.41, "valence_top_at": "Γ", "conduction_bottom_at": "Γ", "valence_spin_splitting_meV": 0, "valence_spin_splitting_coefficient_α_eV_Å": 0, "conduction_spin_splitting_meV": 0, "conduction_spin_splitting_coefficient_α_eV_Å": 0}, "ground_state": {"method": "r²SCAN+rVV10", "program": "dft", "energy_above_hull_meV_per_atom": 66, "magnetic_order": "none"}, "notes_on_the_results": {"notes": ["Without the coupling, neither edge is a threefold level that lies clear of the other bands, so no split-off energy is given."]}, "run_times": {"this_property": ["r²SCAN single point, 2 runs (58 atoms): 9 s (18 k-points) and 27 s (64 k-points) on 16 vCPUs (Intel Xeon).", "r²SCAN single point with band energies, 2 runs (58 atoms, 18 k-points): 14 s (bands at 4 k-points) and 20 s (bands at 22 k-points) on 16 vCPUs (Intel Xeon).", "r²SCAN+SOC single point with band energies (58 atoms, 18 k-points, with a search for the band edges over many further k-points): 58 s on 16 vCPUs (Intel Xeon).", "Together these used 34 vCPU-minutes."]}}